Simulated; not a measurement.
{"material": "amorphous Si₀.₇Zn₀.₃O₁.₇ on monolayer WS₂", "family": "amorphous insulators on monolayer channels", "design": {"channel": "WS2", "host": "Si", "guest": "Zn", "share": 0.3, "nitrogen": 0}, "what": "one periodic stack of amorphous Si₀.₇Zn₀.₃O₁.₇ and monolayer WS₂, with two interfaces", "formula": "W12Zn15H8O89S24Si35", "method": "A stack is periodic, with one perfect trigonal prismatic sheet of 12 formula units between the two faces of a film of the insulator. The film was melted and quenched alone by the learned potential PET-MAD, with every mass set to 25 u, and four hydrogens on each face, which extra anions balance (two H₂O in an oxide). Restraints kept it within 21 Å, the anions apart, and each hydrogen on an anion near its face. That potential, with D3's dispersion, laid the sheet on the film and set the stack's height. Then r²SCAN+rVV10 relaxed its atoms for up to about eight steps at Γ, and r²SCAN at one other k-point lined up the sheet and the film's middle by the potentials at their atoms. The insulator's edges are medians over 6 cells of the glass alone, which PET-MAD quenched and r²SCAN relaxed. They are from PBE0 with 1/ε∞ of exact exchange, in one snapshot of PET-MAD's zero-point and 300 K vibrations. The sheet is cut from the 2H crystal, as r²SCAN+rVV10 relaxes that. Its edges are the free sheet's in HSE06, each moved as spin–orbit coupling moves r²SCAN's. The code is our DFT code, but for the crystal, the spin–orbit shifts and the glass's ε∞, which are VASP's.", "check_against_measurements": {"summary": "This method failed its check, against 20 barriers for holes by photoemission on MoS₂ and WS₂ of one or more layers. A change of insulator was 1.31 eV off (root mean square), where 0.5 was allowed and predicting no change gives 1.28. The values were 1.0 eV off, and the worst, one each of TiO₂ and ZnO, 2.5 eV. Three changes of channel on silica were 0.95 eV off, against 0.57. Six conduction edges by internal photoemission were from 0.4 eV too low to 1.4 eV too high. These figures are from before hydrogen was tethered to the anions in the melt. The channel's gap, which the barrier for electrons subtracts, is unchecked, as are the density, the permittivity and the bonds.", "properties": {}}, "caveats": ["The barriers rest on the dipoles of the film's faces, which the potential and the assumed amount of hydrogen set, and the standard errors leave that out. The potential feels no long-range field, and nothing keeps a film unpolarised. So a stack's barriers are for the film's middle, between faces whose own can differ by 2 eV. An insulator that is grown on a sheet may meet it quite differently, and its screening of the sheet's gap isn't included.", "A stack has a gap if r²SCAN gives it over 0.3 eV at its one k-point. The others are averaged in, and the mean is unsound if they are the majority.", "By our own rule, a cell is partly crystallised if its cations' strongest Bragg peak is over half a perfect crystal's. Glassy ones have 0.15 to 0.4 of it, and some lie between.", "The hybrid's gaps of these glasses can miss those of real films by about 2 eV either way. Silica's is 9.9 eV against a measured 8.9 (Afanas'ev and Stesmans, 2000).", "The quick quench leaves defects in some films, such as molecules of water, or silicon with under four anions."], "against_photoemission": "This very pair wasn't compared. In the check's SiO₂ on monolayer WS₂, the barrier for holes is 0.97 eV above one group's measured value. In the check's SiO₂ on multilayer WS₂, the insulator's conduction edge over the channel's valence edge is 0.59 eV above one group's measured value, and the barrier for holes is 0.85 eV above one group's measured value. This design may miss by another amount.", "this_stack": {"electron_barrier_ev": 1.883, "hole_barrier_ev": 3.627, "r2scan_gap_at_one_k_point_ev": 2.436}, "mean_of_all_stacks": {"electron_barrier_ev": 1.746, "hole_barrier_ev": 3.765, "percent_with_a_gap": 100.0}, "partly_crystallised": false, "strongest_bragg_peak_of_the_cations": 0.179, "closest_pair_across_without_hydrogen": {"atoms": "S–Zn", "angstrom": 2.62}, "hydrogens_on_no_anion": 0, "oxygens_with_two_or_more_hydrogens": 0, "silicons_with_under_four_anions": 0, "quench_ps": 14.7, "structure_from_learned_potential": {"lattice_angstrom": [[10.97, 0.0, 0.0], [-5.485, 9.5, 0.0], [0.0, 0.0, 27.442]], "sites_fractional": [["W", 0.1412, 0.6663, 0.0513], ["S", 0.8059, 0.3328, 0.9948], ["S", 0.8091, 0.333, 0.1088], ["W", 0.3077, 0.9993, 0.0522], ["S", 0.9728, 0.666, 0.9953], ["S", 0.9743, 0.6675, 0.1082], ["W", 0.141, 0.1661, 0.0519], ["S", 0.8067, 0.8318, 0.9953], ["S", 0.8078, 0.8342, 0.109], ["W", 0.3078, 0.4993, 0.0513], ["S", 0.9742, 0.1653, 0.9944], ["S", 0.9746, 0.168, 0.1082], ["W", 0.4743, 0.8326, 0.0519], ["S", 0.1412, 0.4999, 0.994], ["S", 0.1402, 0.4989, 0.1067], ["W", 0.4733, 0.3311, 0.0533], ["S", 0.1413, 0.9995, 0.9953], ["S", 0.1407, 0.9998, 0.109], ["W", 0.6405, 0.6655, 0.0526], ["S", 0.3089, 0.3322, 0.9951], ["S", 0.3062, 0.3335, 0.1091], ["W", 0.8076, 0.9997, 0.0519], ["S", 0.4755, 0.6662, 0.995], ["S", 0.4731, 0.6655, 0.1089], ["W", 0.6406, 0.1658, 0.0523], ["S", 0.3081, 0.8334, 0.9949], ["S", 0.3066, 0.8315, 0.1087], ["W", 0.806, 0.4982, 0.0524], ["S", 0.4743, 0.1663, 0.9957], ["S", 0.4738, 0.1645, 0.1098], ["W", 0.9739, 0.834, 0.052], ["S", 0.6377, 0.4964, 0.997], ["S", 0.6411, 0.4999, 0.1101], ["W", 0.9737, 0.3327, 0.0508], ["S", 0.641, 0.9996, 0.9951], ["S", 0.6415, 0.9993, 0.109], ["Si", 0.5663, 0.0555, 0.5702], ["Si", 0.344, 0.6687, 0.8289], ["O", 0.353, 0.1976, 0.3899], ["O", 0.0961, 0.8072, 0.4277], ["Si", 0.2955, 0.1, 0.3417], ["Si", 0.0423, 0.5266, 0.8443], ["Si", 0.9223, 0.852, 0.71], ["O", 0.2484, 0.6212, 0.5011], ["Si", 0.0747, 0.9894, 0.6191], ["O", 0.5972, 0.4627, 0.5458], ["Si", 0.2325, 0.004, 0.8606], ["Zn", 0.5702, 0.9972, 0.7725], ["O", 0.0701, 0.4082, 0.3573], ["O", 0.5124, 0.2499, 0.6376], ["O", 0.8463, 0.5163, 0.3934], ["O", 0.8121, 0.5265, 0.4872], ["O", 0.8401, 0.7214, 0.2257], ["O", 0.6914, 0.0337, 0.3348], ["Si", 0.7678, 0.4972, 0.8699], ["O", 0.0137, 0.3771, 0.827], ["O", 0.714, 0.8181, 0.5351], ["O", 0.2188, 0.0135, 0.595], ["Si", 0.7644, 0.5231, 0.5439], ["Zn", 0.1245, 0.3713, 0.7784], ["O", 0.7606, 0.8036, 0.7031], ["Zn", 0.8877, 0.6669, 0.4353], ["O", 0.9789, 0.5507, 0.656], ["O", 0.5034, 0.3664, 0.4595], ["Si", 0.0087, 0.1726, 0.2458], ["O", 0.4204, 0.6208, 0.4338], ["O", 0.6791, 0.8766, 0.6263], ["O", 0.1508, 0.0934, 0.8685], ["O", 0.0696, 0.179, 0.3947], ["Si", 0.4557, 0.3857, 0.5139], ["O", 0.8143, 0.4296, 0.5746], ["Zn", 0.459, 0.4301, 0.3063], ["O", 0.3174, 0.4614, 0.3284], ["Si", 0.0098, 0.0632, 0.3522], ["O", 0.3025, 0.5447, 0.7881], ["O", 0.5845, 0.4173, 0.3633], ["Si", 0.4398, 0.7374, 0.3949], ["Zn", 0.8008, 0.3553, 0.4467], ["Si", 0.8647, 0.3153, 0.5591], ["Si", 0.4413, 0.2289, 0.7432], ["O", 0.2047, 0.7269, 0.7107], ["O", 0.3704, 0.4674, 0.5088], ["O", 0.2891, 0.6721, 0.3633], ["O", 0.388, 0.8059, 0.7933], ["O", 0.4315, 0.4308, 0.6343], ["O", 0.1074, 0.7507, 0.5221], ["O", 0.1593, 0.4031, 0.4462], ["Si", 0.2166, 0.523, 0.331], ["O", 0.1243, 0.0149, 0.3407], ["O", 0.9724, 0.3085, 0.5953], ["O", 0.6051, 0.2231, 0.4142], ["O", 0.7444, 0.6031, 0.9052], ["Si", 0.7292, 0.6769, 0.2701], ["O", 0.0377, 0.5533, 0.2001], ["Zn", 0.3176, 0.7292, 0.5598], ["O", 0.108, 0.2791, 0.7195], ["O", 0.9987, 0.3138, 0.238], ["O", 0.7516, 0.285, 0.6692], ["O", 0.4561, 0.6662, 0.5794], ["O", 0.7293, 0.8262, 0.2851], ["O", 0.5336, 0.9028, 0.5507], ["Zn", 0.3871, 0.5693, 0.6396], ["Si", 0.533, 0.1957, 0.8446], ["O", 0.8563, 0.9334, 0.3666], ["Si", 0.7538, 0.4802, 0.3439], ["Si", 0.2984, 0.526, 0.4729], ["O", 0.1088, 0.1319, 0.65], ["Zn", 0.0503, 0.5635, 0.5097], ["O", 0.464, 0.6885, 0.8675], ["O", 0.0339, 0.6214, 0.7978], ["O", 0.4702, 0.2488, 0.8002], ["O", 0.9665, 0.9585, 0.5745], ["O", 0.4481, 0.0771, 0.5443], ["Si", 0.1085, 0.4821, 0.2304], ["O", 0.1524, 0.8649, 0.8964], ["O", 0.938, 0.8389, 0.4872], ["Si", 0.1307, 0.1461, 0.7102], ["O", 0.0059, 0.8634, 0.6591], ["Si", 0.0449, 0.3101, 0.4058], ["Si", 0.863, 0.8248, 0.5414], ["Si", 0.8208, 0.4564, 0.6754], ["Si", 0.7125, 0.8953, 0.3358], ["O", 0.7202, 0.1667, 0.5515], ["O", 0.9857, 0.1357, 0.3039], ["O", 0.0052, 0.0065, 0.7349], ["O", 0.2779, 0.1635, 0.7273], ["Si", 0.6007, 0.8108, 0.575], ["Si", 0.1507, 0.6422, 0.6589], ["Si", 0.5119, 0.3004, 0.4085], ["O", 0.554, 0.0444, 0.6292], ["O", 0.2219, 0.7387, 0.6132], ["O", 0.83, 0.4696, 0.7345], ["O", 0.6401, 0.3386, 0.876], ["O", 0.9217, 0.5128, 0.8821], ["Zn", 0.065, 0.3256, 0.6526], ["O", 0.3968, 0.0998, 0.8794], ["Si", 0.8872, 0.5961, 0.7722], ["Zn", 0.344, 0.6725, 0.7317], ["O", 0.8386, 0.681, 0.5658], ["Zn", 0.5488, 0.0495, 0.3766], ["O", 0.3541, 0.9913, 0.3439], ["O", 0.3454, 0.2451, 0.5415], ["O", 0.7916, 0.6265, 0.3166], ["O", 0.2016, 0.5229, 0.6648], ["O", 0.525, 0.382, 0.7182], ["O", 0.2439, 0.4807, 0.2043], ["O", 0.1665, 0.5653, 0.2816], ["Si", 0.6458, 0.8482, 0.6855], ["O", 0.5743, 0.5529, 0.2582], ["O", 0.2048, 0.6327, 0.8627], ["O", 0.8892, 0.0438, 0.215], ["O", 0.7732, 0.5555, 0.8148], ["O", 0.6098, 0.1166, 0.8245], ["O", 0.5754, 0.7703, 0.3628], ["Zn", 0.205, 0.8162, 0.7697], ["Si", 0.1008, 0.8561, 0.4845], ["O", 0.7665, 0.3642, 0.3128], ["O", 0.8775, 0.2512, 0.4113], ["Zn", 0.823, 0.2452, 0.3406], ["O", 0.2251, 0.9648, 0.8044], ["Zn", 0.9342, 0.635, 0.209], ["Si", 0.5424, 0.4026, 0.6588], ["O", 0.6552, 0.9749, 0.7169], ["O", 0.1683, 0.2074, 0.2305], ["O", 0.2191, 0.0146, 0.496], ["O", 0.3522, 0.2104, 0.2949], ["O", 0.4929, 0.7081, 0.6905], ["O", 0.9294, 0.3683, 0.5043], ["O", 0.4448, 0.8779, 0.4153], ["Zn", 0.2527, 0.8352, 0.3898], ["Si", 0.3069, 0.0855, 0.546], ["O", 0.5031, 0.1282, 0.7197], ["Si", 0.583, 0.1707, 0.6658], ["O", 0.9367, 0.7438, 0.7458], ["O", 0.7148, 0.5074, 0.6541], ["H", 0.8336, 0.9551, 0.232], ["H", 0.2211, 0.3002, 0.2153], ["H", 0.2821, 0.1948, 0.2692], ["H", 0.3373, 0.5581, 0.2101], ["H", 0.1851, 0.7982, 0.8939], ["H", 0.8263, 0.6951, 0.9087], ["H", 0.172, 0.1472, 0.898], ["H", 0.5358, 0.6678, 0.8579]]}, "structure_after_r2scan": {"lattice_angstrom": [[10.97, 0.0, 0.0], [-5.485, 9.5, 0.0], [0.0, 0.0, 27.442]], "sites_fractional": [["W", 0.0984, 0.6565, 0.0519], ["S", 0.7623, 0.324, 0.9943], ["S", 0.7649, 0.3229, 0.1089], ["W", 0.2637, 0.9899, 0.0522], ["S", 0.9308, 0.6572, 0.9959], ["S", 0.9312, 0.6571, 0.1092], ["W", 0.097, 0.1567, 0.0517], ["S", 0.7642, 0.823, 0.9947], ["S", 0.7633, 0.8244, 0.1093], ["W", 0.2643, 0.4898, 0.051], ["S", 0.9306, 0.1562, 0.9939], ["S", 0.9304, 0.1586, 0.1081], ["W", 0.4311, 0.8236, 0.0517], ["S", 0.0981, 0.4911, 0.9936], ["S", 0.0974, 0.4881, 0.1073], ["W", 0.4301, 0.3224, 0.0525], ["S", 0.0971, 0.99, 0.9949], ["S", 0.0975, 0.9913, 0.1095], ["W", 0.5975, 0.6565, 0.0521], ["S", 0.2646, 0.3224, 0.9944], ["S", 0.263, 0.3234, 0.1087], ["W", 0.7639, 0.9902, 0.0515], ["S", 0.4319, 0.6574, 0.9944], ["S", 0.4303, 0.6564, 0.1087], ["W", 0.5971, 0.1567, 0.0519], ["S", 0.2643, 0.8238, 0.9947], ["S", 0.2644, 0.8229, 0.1092], ["W", 0.7626, 0.4892, 0.0523], ["S", 0.43, 0.1565, 0.995], ["S", 0.4306, 0.1558, 0.1096], ["W", 0.9306, 0.8248, 0.0525], ["S", 0.595, 0.4878, 0.9957], ["S", 0.5966, 0.4898, 0.1098], ["W", 0.9304, 0.3238, 0.0506], ["S", 0.5971, 0.9904, 0.9944], ["S", 0.5978, 0.9901, 0.1089], ["Si", 0.5739, 0.0505, 0.5698], ["Si", 0.3526, 0.6631, 0.8316], ["O", 0.3684, 0.2047, 0.3907], ["O", 0.1098, 0.8169, 0.4277], ["Si", 0.3098, 0.1062, 0.3426], ["Si", 0.0507, 0.526, 0.8466], ["Si", 0.9337, 0.8534, 0.7114], ["O", 0.2525, 0.6134, 0.5064], ["Si", 0.0825, 0.996, 0.6202], ["O", 0.619, 0.4845, 0.5438], ["Si", 0.2392, 0.0173, 0.8511], ["Zn", 0.5748, 0.9905, 0.7732], ["O", 0.0865, 0.4128, 0.3566], ["O", 0.5292, 0.2487, 0.6348], ["O", 0.8603, 0.5208, 0.3937], ["O", 0.8367, 0.5382, 0.488], ["O", 0.8563, 0.7438, 0.2272], ["O", 0.7033, 0.037, 0.3375], ["Si", 0.774, 0.4966, 0.8698], ["O", 0.0191, 0.3741, 0.8307], ["O", 0.7247, 0.8118, 0.5358], ["O", 0.2282, 0.0242, 0.5967], ["Si", 0.7837, 0.5329, 0.5442], ["Zn", 0.1308, 0.3623, 0.7838], ["O", 0.7707, 0.801, 0.7054], ["Zn", 0.9032, 0.674, 0.4344], ["O", 0.9904, 0.5467, 0.6553], ["O", 0.5246, 0.379, 0.4589], ["Si", 0.0218, 0.1817, 0.2479], ["O", 0.43, 0.6274, 0.4388], ["O", 0.6875, 0.8676, 0.6275], ["O", 0.1694, 0.1195, 0.8486], ["O", 0.0847, 0.1844, 0.3954], ["Si", 0.4756, 0.3932, 0.5138], ["O", 0.8263, 0.4324, 0.574], ["Zn", 0.4738, 0.4365, 0.306], ["O", 0.3387, 0.4737, 0.3303], ["Si", 0.0228, 0.0668, 0.3534], ["O", 0.3105, 0.5363, 0.7915], ["O", 0.6007, 0.4233, 0.3629], ["Si", 0.4511, 0.7427, 0.399], ["Zn", 0.8155, 0.3593, 0.4464], ["Si", 0.8694, 0.3131, 0.5577], ["Si", 0.4494, 0.2272, 0.741], ["O", 0.2147, 0.7085, 0.7124], ["O", 0.3718, 0.4549, 0.5094], ["O", 0.3031, 0.6775, 0.3656], ["O", 0.3967, 0.798, 0.7946], ["O", 0.447, 0.4284, 0.6299], ["O", 0.1286, 0.7604, 0.5214], ["O", 0.1689, 0.4093, 0.4462], ["Si", 0.2337, 0.5308, 0.3315], ["O", 0.1384, 0.0198, 0.3419], ["O", 0.967, 0.2924, 0.5948], ["O", 0.6193, 0.2291, 0.4149], ["O", 0.7412, 0.5967, 0.9046], ["Si", 0.7435, 0.6851, 0.2715], ["O", 0.0361, 0.5591, 0.205], ["Zn", 0.3303, 0.7357, 0.5612], ["O", 0.1141, 0.281, 0.7223], ["O", 0.0062, 0.3204, 0.2426], ["O", 0.7632, 0.2834, 0.6702], ["O", 0.4648, 0.663, 0.5787], ["O", 0.7329, 0.8249, 0.2893], ["O", 0.5525, 0.9021, 0.5505], ["Zn", 0.3965, 0.5618, 0.6384], ["Si", 0.5392, 0.1961, 0.8428], ["O", 0.8703, 0.9373, 0.3688], ["Si", 0.7699, 0.486, 0.3436], ["Si", 0.3054, 0.5248, 0.4759], ["O", 0.11, 0.1365, 0.6514], ["Zn", 0.0575, 0.568, 0.5103], ["O", 0.4753, 0.6866, 0.8693], ["O", 0.0447, 0.6189, 0.7987], ["O", 0.4821, 0.253, 0.7976], ["O", 0.9757, 0.9651, 0.5752], ["O", 0.4397, 0.0466, 0.5454], ["Si", 0.1124, 0.4889, 0.2322], ["O", 0.1387, 0.8851, 0.8875], ["O", 0.9509, 0.8431, 0.4882], ["Si", 0.1372, 0.1493, 0.7119], ["O", 0.0161, 0.8692, 0.6598], ["Si", 0.0582, 0.3151, 0.4053], ["Si", 0.8774, 0.8283, 0.5425], ["Si", 0.8329, 0.4551, 0.6756], ["Si", 0.7239, 0.8983, 0.3393], ["O", 0.7182, 0.1726, 0.5479], ["O", 0.9964, 0.1379, 0.3054], ["O", 0.0139, 0.0077, 0.7364], ["O", 0.2868, 0.1669, 0.7249], ["Si", 0.6116, 0.8053, 0.5756], ["Si", 0.1623, 0.6354, 0.6588], ["Si", 0.5284, 0.3084, 0.4084], ["O", 0.5693, 0.0422, 0.6289], ["O", 0.2354, 0.7426, 0.6155], ["O", 0.8428, 0.4713, 0.7345], ["O", 0.6476, 0.337, 0.8743], ["O", 0.9288, 0.5159, 0.8831], ["Zn", 0.0679, 0.3173, 0.6511], ["O", 0.3978, 0.1017, 0.8754], ["Si", 0.9, 0.597, 0.7727], ["Zn", 0.3567, 0.6604, 0.7343], ["O", 0.863, 0.6892, 0.5678], ["Zn", 0.5621, 0.0533, 0.379], ["O", 0.3689, 0.9979, 0.3451], ["O", 0.3842, 0.2505, 0.5428], ["O", 0.8098, 0.6334, 0.3166], ["O", 0.2087, 0.5128, 0.6592], ["O", 0.5349, 0.3793, 0.7152], ["O", 0.2406, 0.4842, 0.2023], ["O", 0.1842, 0.5744, 0.2824], ["Si", 0.6519, 0.8388, 0.6866], ["O", 0.5938, 0.554, 0.2582], ["O", 0.2135, 0.6296, 0.8646], ["O", 0.9059, 0.056, 0.2152], ["O", 0.7847, 0.5575, 0.8146], ["O", 0.6136, 0.1133, 0.8236], ["O", 0.5907, 0.7772, 0.3692], ["Zn", 0.2176, 0.8077, 0.7695], ["Si", 0.1145, 0.864, 0.4849], ["O", 0.7809, 0.3683, 0.3131], ["O", 0.8907, 0.2555, 0.41], ["Zn", 0.8362, 0.247, 0.3391], ["O", 0.2467, 0.9703, 0.7967], ["Zn", 0.9385, 0.649, 0.2046], ["Si", 0.5559, 0.4003, 0.6561], ["O", 0.6541, 0.9636, 0.717], ["O", 0.1841, 0.2218, 0.2343], ["O", 0.2257, 0.0245, 0.4975], ["O", 0.366, 0.2165, 0.2959], ["O", 0.5012, 0.6953, 0.691], ["O", 0.9397, 0.3692, 0.5039], ["O", 0.4537, 0.8834, 0.4183], ["Zn", 0.2649, 0.8401, 0.39], ["Si", 0.318, 0.0859, 0.5473], ["O", 0.5097, 0.1254, 0.7177], ["Si", 0.5952, 0.1685, 0.6652], ["O", 0.9525, 0.7453, 0.7459], ["O", 0.7284, 0.5064, 0.653], ["H", 0.8787, 0.959, 0.222], ["H", 0.2329, 0.3096, 0.2159], ["H", 0.2959, 0.2026, 0.2704], ["H", 0.331, 0.5685, 0.2003], ["H", 0.1828, 0.8356, 0.9009], ["H", 0.818, 0.6922, 0.9071], ["H", 0.1505, 0.1483, 0.8795], ["H", 0.5391, 0.6528, 0.8625]]}, "definitions": "The barrier for holes is the channel's valence edge less the insulator's, and that for electrons is the insulator's conduction edge less the channel's. By our own rule, the glass's valence edge passes over one filled level for every 20 anions, which in oxides usually puts it 0.2 to 0.7 eV under the highest, and with nitrogen can put it further. Its conduction edge passes over up to as many empty levels that are spread over fewer than ten atoms.", "run_times": ["r²SCAN and HSE06 on the channel in our DFT code, 2 runs (3 to 12 atoms): 22 to 28 s each on 16 vCPUs (AMD EPYC, Intel Xeon).", "melt, quench and vibrations of the glass with PET-MAD, 6 runs (119 atoms): 2,493 to 3,565 s each on 4 vCPUs (AMD EPYC).", "r²SCAN relaxation of the glass in our DFT code, 6 runs (119 atoms): 314 to 859 s each on 16 vCPUs (AMD EPYC).", "levels of the glass in our DFT code, once with HSE06 and twice with dielectric-dependent PBE0, 6 runs (119 atoms): 268 to 503 s each on 16 vCPUs (AMD EPYC, Intel Xeon).", "melt and quench of the film with PET-MAD, 16 runs (147 atoms): 1,758 to 3,210 s each on 4 vCPUs (AMD EPYC).", "relaxation of the sheet on the film with PET-MAD and D3, 16 runs (183 atoms): 460 to 771 s each on 4 vCPUs (AMD EPYC).", "r²SCAN+rVV10 relaxation of the stack in our DFT code, 16 runs (183 atoms): 66 to 204 s each on 16 vCPUs (AMD EPYC, Intel Xeon)."]}